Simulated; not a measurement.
{"formula": "YPSe3S", "space_group": "P-1", "property": "band gap under pressure", "method": {"name": "r²SCAN+rVV10, from cells of slightly less and more volume with the shape and atoms relaxed, at 0 K", "program": "dft", "known_error": "In our tests of r²SCAN on nine mostly stiff crystals without moments, the gap's dE/d ln V was on average 1.0 eV from the measured one and its dE/dP 7 meV per GPa, though a soft crystal's error per GPa can be many times that."}, "notes": ["Its molecules, chains or layers are only weakly bound to one another, so the modulus, and any slope per GPa, is rough.", "The remaining notes are on the crystal's structure and ground state.", "The gap in r²SCAN+rVV10 is typically 20 to 30% too narrow, by our tests."], "caution": "The crystal's structure or ground state is in some doubt; see the notes after the results.", "values": {"gap_slope_with_pressure_meV_per_GPa": -120, "gap_slope_with_log_volume_eV": 1.95, "least_direct_gap_slope_with_log_volume_eV": 2.65, "hydrostatic_bulk_modulus_GPa": 16.2}, "structure": {"cell": {"a": 6.664, "b": 6.819, "c": 7.162, "alpha": 84.92, "beta": 88.39, "gamma": 80.21}, "sites": [["Y", "2i", 0.2122, 0.1963, 0.0662], ["P", "2i", 0.3076, 0.7704, 0.7986], ["Se", "2i", 0.0753, 0.0421, 0.7341], ["Se", "2i", 0.1225, 0.533, 0.7679], ["Se", "2i", 0.4276, 0.2614, 0.3846], ["S", "2i", 0.3949, 0.7772, 0.0727]], "relaxed_in": "r²SCAN+rVV10", "starting_structure": "a calculated one from the Open Quantum Materials Database"}, "ground_state": {"method": "r²SCAN+rVV10", "program": "dft", "energy_above_hull_meV_per_atom": 15, "band_gap_eV": 1.59, "magnetic_order": "none"}, "notes_on_the_results": {"notes": ["With 2% less and more volume (steps of 0.02 in ln V), and the shape and atoms relaxed, the pressure changes by +0.35 and −0.30 GPa, which is a bulk modulus of 16.2 GPa. Each 1% of volume changes a by 0.11%, b by 0.15% and c by 0.68%, and the angles too.", "The r²SCAN+rVV10 gap changes by −41 meV when squeezed and by +37 meV when stretched, so dE/d ln V is 1.95 eV and dE/dP is −120.3 meV per GPa.", "The least direct gap changes by −54 meV when squeezed and by +52 meV when stretched, so its dE/d ln V is 2.65 eV and its dE/dP is −163.5 meV per GPa.", "The remaining notes are on the crystal's structure and ground state.", "Another structure of this formula, one from OQMD in space group P-1 too but with its atoms arranged differently, lies 13 meV per atom below the crystal."]}, "run_times": {"this_property": ["r²SCAN+rVV10 relaxation in a fixed cell, 11 runs (12 atoms, 140 k-points): from 14 s (3 steps) to 49 s (6 steps) on 16 vCPUs, summing to 5.5 min.", "r²SCAN+rVV10 single point with band energies, 3 runs (12 atoms, 36 k-points, bands at 72 k-points): 7 to 10 s each on 16 vCPUs (AMD EPYC), summing to 25 s.", "Together these used 95 vCPU-minutes."]}}